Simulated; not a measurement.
{"material": "MgCl₂ on GaS, parallel", "series": ["One layer on GaS, parallel, on a common lattice: the upper layer changes", "MgCl₂ on one layer, parallel, on a common lattice: the lower layer changes"], "method": "Plane-wave PAW DFT in VASP, with static nuclei and a dipole correction, for a free-standing stack. It's relaxed in r²SCAN+rVV10 at 480 eV and 12×12 k-points, and again in each of rev-vdW-DF2, optB86b-vdW and LDA, on that method's own lattice. The layers are strained to one lattice, at which their tensions cancel, so there is no moiré. HSE06-D3(BJ) gives single points on the r²SCAN+rVV10 structures, at 350 eV and 9×9 k-points. Levels are generalised Kohn–Sham ones, on the mesh and the lines of symmetry, or for HSE06 on its mesh and at the main method's edges and valleys. Spin–orbit coupling is left out unless it's named, and starts with spin were tried in r²SCAN+rVV10. Each layer's type of structure is assumed, and it may never have been made in that form. The whole upper layer is shifted along the cell's long diagonal, and at each shift only its mean place in the plane is held. Each stacking keeps its symmetry, which in the hollows is threefold. Barriers and stresses are read from a Fourier series through those energies and slopes. Real bilayers switch by moving their walls, so the barrier gives no coercive field. The FFT grids are set by hand, so that compared runs share them, and VASP warns wherever one is under its accurate size.", "definitions": "In the eclipsed stacking the facing anions lie over each other, and the hollow ones are a third and two thirds of the cell's long diagonal from it. A stacking's letters are its planes' sites from the bottom, with capitals for the anions and a space between layers. Two layers are parallel if the sites run the same way from the first plane of each to its second. The binding energy is against the layers alone on the same lattice, per area of one interface, and a spacing is between the facing planes of atoms. The potential's step is the electrostatic potential in the vacuum above less that below, and so is positive where the dipole points up. An electron's vacuum level is that much higher below than above. The polarisation is the dipole per area, which is ε₀ times the step. The moved electrons are those that cross the middle of a gap as the layers are put together.", "known_errors": ["Against measurements, r²SCAN+rVV10's mean absolute error, as a share of their mean, is 16% for the steps of BN's and four dichalcogenides' parallel stacks of 2 to 6 layers (chiefly Wang et al., arXiv:2108.07659, and Cao et al., arXiv:2407.20303; 14 values, mostly too low; 18% in changes between like cases, with 13 of 16 the right way; mark met); 2.8% for a BN bilayer's steps up to 1.7 GPa (arXiv:2609.30491; 5 values, mostly too high; 13% in changes between like cases, with 10 of 10 the right way; mark met); 6% for the splittings at K between the layers of WSe₂ (2 values; 36% in changes between like cases, with 1 of 1 the right way; mark met); 7% for bilayers' shear modes (10 values, mostly too low; 29% in changes between like cases, with 4 of 4 the right way; mark met); 6% for their breathing modes (7 values, mostly too low; 48% in changes between like cases, with 5 of 5 the right way; mark met); 51% for a shear wall's width in WS₂ (Weston et al., arXiv:1911.12664, who don't define it; 1 value, too high; mark missed); 0.3% for hexagonal layers' lattice constants, against their bulk crystals' (11 values, mostly too high; 2.2% in changes between like cases, with 53 of 53 the right way; mark met); 1.6% for the distances between layers' middles, against their bulk crystals' (13 values, mostly too high; 3.4% in changes between like cases, with 67 of 67 the right way; mark met). The marks are our own, and were set beforehand.", "Barriers and binding energies weren't checked against measurements. In an early sample of these bilayers, the bridge's energy differs from the RPA's by 6% (40 cases, and 30% at worst) in r²SCAN+rVV10, and by 77% (40 cases, mostly above, and 124% at worst) in HSE06-D3(BJ). Neither the RPA nor HSE06-D3(BJ) has its own spacings, on which that energy depends steeply.", "The LDA has no long-range dispersion. Its binding energies in an early sample of bilayers differ from r²SCAN+rVV10's by 34% (144 cases, mostly below, and 50% at worst).", "In an early sample, Quantum ESPRESSO differs from VASP by 7% (47 cases, mostly below, and at worst −9.9 against +1.9 mV) in the step, and 11% (56 cases, mostly below, and 18% at worst) in the bridge's energy. Each such percentage is the sum of the differences' sizes over the sum of the values'. A later case can differ by more than the sample's worst.", "A Janus layer's own step differs between the codes through Quantum ESPRESSO's potentials, which were made for PBE. In one MoSSe layer its step is 11% under VASP's with PseudoDojo's and 5% over with SG15's, while harder potentials move VASP's by under 2%.", "Band edges and gaps weren't checked against measurements. These methods' gaps, HSE06's included, are usually under a free layer's quasiparticle gap."], "layers_from_the_bottom": [{"layer": "GaS", "structure": "of GaSe's type", "r²SCAN+rVV10": {"own_lattice_constant_A": 3.576, "strain_percent": 0.32, "size_of_its_own_step_V": 0.0}}, {"layer": "MgCl₂", "structure": "octahedral (T)", "r²SCAN+rVV10": {"own_lattice_constant_A": 3.613, "strain_percent": -0.69, "size_of_its_own_step_V": 0.0}}], "symmetry": "The two hollow stackings aren't related by symmetry, so they can differ in energy, and their dipoles needn't be opposite.", "lattice_constant_A": {"r²SCAN+rVV10": 3.588, "rev-vdW-DF2": 3.611, "optB86b-vdW": 3.603, "LDA": 3.541}, "binding_energy_in_the_lower_hollow_meV_per_A2": {"r²SCAN+rVV10": 12.76, "LDA": 7.19}, "stackings": {"first hollow": {"sites": "AbbA BcA", "spacing_A": {"r²SCAN+rVV10": 3.186, "rev-vdW-DF2": 3.148, "optB86b-vdW": 3.146, "LDA": 3.041}, "potential's_step_mV": {"r²SCAN+rVV10": 98.5, "rev-vdW-DF2": 106.4, "optB86b-vdW": 107.9, "LDA": 118.4, "HSE06-D3(BJ)": 88.2}, "upward_force_left_on_the_upper_layer_eV_per_A_per_cell": {"HSE06-D3(BJ)": -0.042}, "electrons_moved_up_1e12_per_cm2": {"r²SCAN+rVV10": [-2.29]}, "shear_mode_of_rigid_layers_per_cm": {"r²SCAN+rVV10": 17.9, "rev-vdW-DF2": 17.7, "optB86b-vdW": 17.9, "LDA": 17.9}, "breathing_mode_of_rigid_layers_per_cm": {"r²SCAN+rVV10": 36.9, "rev-vdW-DF2": 37.5, "optB86b-vdW": 38.0, "LDA": 37.0}, "gap_eV": {"r²SCAN+rVV10": 2.724, "rev-vdW-DF2": 2.393, "rev-vdW-DF2 with spin–orbit coupling": 2.391, "optB86b-vdW": 2.471, "LDA": 2.386, "HSE06": 3.207}, "valence_and_conduction_edges_against_the_vacuum_above_eV": {"r²SCAN+rVV10": [-6.347, -3.623], "rev-vdW-DF2": [-6.294, -3.901], "rev-vdW-DF2 with spin–orbit coupling": [-6.291, -3.9], "optB86b-vdW": [-6.266, -3.795], "LDA": [-6.259, -3.873], "HSE06": [-6.675, -3.469]}, "their_places": {"r²SCAN+rVV10": ["0.25 of the way from Γ to K, with 98% and 2% on the layers from the bottom", "M, with 99% and 1% on the layers from the bottom"], "rev-vdW-DF2 with spin–orbit coupling": ["0.25 of the way from Γ to K, with 97% and 3% on the layers from the bottom", "Γ, with 98% and 2% on the layers from the bottom"], "HSE06": ["0.25 of the way from Γ to K, with 98% and 2% on the layers from the bottom", "M, with 99% and 1% on the layers from the bottom"]}}, "second hollow": {"sites": "AbbA CaB", "energy_over_the_first_hollow_meV_per_cell": {"r²SCAN+rVV10": 0.59, "rev-vdW-DF2": -0.23, "optB86b-vdW": -0.31, "LDA": 0.79, "HSE06-D3(BJ)": -0.91}, "spacing_A": {"r²SCAN+rVV10": 3.177, "rev-vdW-DF2": 3.131, "optB86b-vdW": 3.131, "LDA": 3.027}, "potential's_step_mV": {"r²SCAN+rVV10": 90.8, "rev-vdW-DF2": 102.3, "optB86b-vdW": 106.0, "LDA": 119.3, "HSE06-D3(BJ)": 79.0}, "upward_force_left_on_the_upper_layer_eV_per_A_per_cell": {"HSE06-D3(BJ)": -0.042}, "electrons_moved_up_1e12_per_cm2": {"r²SCAN+rVV10": [-2.4]}, "shear_mode_of_rigid_layers_per_cm": {"r²SCAN+rVV10": 18.0, "rev-vdW-DF2": 18.2, "optB86b-vdW": 18.4, "LDA": 18.3}, "breathing_mode_of_rigid_layers_per_cm": {"r²SCAN+rVV10": 36.1, "rev-vdW-DF2": 36.9, "optB86b-vdW": 37.4, "LDA": 35.9}, "gap_eV": {"r²SCAN+rVV10": 2.714, "rev-vdW-DF2": 2.387, "rev-vdW-DF2 with spin–orbit coupling": 2.385, "optB86b-vdW": 2.462, "LDA": 2.374, "HSE06": 3.199}, "valence_and_conduction_edges_against_the_vacuum_above_eV": {"r²SCAN+rVV10": [-6.353, -3.639], "rev-vdW-DF2": [-6.296, -3.908], "rev-vdW-DF2 with spin–orbit coupling": [-6.293, -3.908], "optB86b-vdW": [-6.266, -3.804], "LDA": [-6.255, -3.881], "HSE06": [-6.684, -3.485]}, "their_places": {"r²SCAN+rVV10": ["0.25 of the way from Γ to K, with 98% and 2% on the layers from the bottom", "M, with 100% and 0% on the layers from the bottom"], "rev-vdW-DF2 with spin–orbit coupling": ["0.27 of the way from Γ to K, with 97% and 3% on the layers from the bottom", "Γ, with 98% and 2% on the layers from the bottom"], "HSE06": ["0.25 of the way from Γ to K, with 98% and 2% on the layers from the bottom", "M, with 100% and 0% on the layers from the bottom"]}}, "bridge": {"sites": "midway between the hollows", "energy_over_the_first_hollow_meV_per_cell": {"r²SCAN+rVV10": 10.83, "LDA": 10.11, "HSE06-D3(BJ)": 12.75}, "spacing_A": {"r²SCAN+rVV10": 3.28, "LDA": 3.147}, "potential's_step_mV": {"r²SCAN+rVV10": 81.6, "LDA": 102.3, "HSE06-D3(BJ)": 72.5}, "upward_force_left_on_the_upper_layer_eV_per_A_per_cell": {"HSE06-D3(BJ)": -0.042}}, "eclipsed": {"sites": "AbbA AbC", "energy_over_the_first_hollow_meV_per_cell": {"r²SCAN+rVV10": 51.15, "rev-vdW-DF2": 49.73, "optB86b-vdW": 53.32, "LDA": 39.57, "HSE06-D3(BJ)": 65.91}, "spacing_A": {"r²SCAN+rVV10": 3.757, "rev-vdW-DF2": 3.683, "optB86b-vdW": 3.665, "LDA": 3.641}, "potential's_step_mV": {"r²SCAN+rVV10": 32.1, "rev-vdW-DF2": 46.8, "optB86b-vdW": 51.4, "LDA": 38.3, "HSE06-D3(BJ)": 32.3}, "upward_force_left_on_the_upper_layer_eV_per_A_per_cell": {"HSE06-D3(BJ)": -0.045}}}, "sliding_between_the_hollows": {"change_in_the_step_from_the_first_to_the_second_mV": {"r²SCAN+rVV10": -7.7, "rev-vdW-DF2": -4.1, "optB86b-vdW": -2.0, "LDA": 0.9, "HSE06-D3(BJ)": -9.2}, "half_the_change_in_polarisation_pC_per_m": {"r²SCAN+rVV10": 0.034, "rev-vdW-DF2": 0.018, "optB86b-vdW": 0.009, "LDA": 0.004, "HSE06-D3(BJ)": 0.041}, "methods_agree_on_that_change's_sign": "too small to tell in some", "methods_agree_on_the_lower_hollow": "no", "barrier_from_the_lower_hollow_meV_per_cell": {"r²SCAN+rVV10": 10.84, "LDA": 10.12}, "barrier_from_the_lower_hollow_meV_per_A2": {"r²SCAN+rVV10": 0.972, "LDA": 0.932}, "barrier_from_the_higher_hollow_meV_per_cell": {"r²SCAN+rVV10": 10.25, "LDA": 9.33}, "largest_shear_stress_out_of_the_lower_hollow_MPa": {"r²SCAN+rVV10": 234.0, "rev-vdW-DF2": 229.0, "optB86b-vdW": 239.0, "LDA": 225.0}}, "r²SCAN+rVV10_along_the_long_diagonal": {"shift_from_the_eclipsed_stacking_A": [0.0, 1.036, 2.071, 2.589, 3.107, 3.625, 4.143, 5.179], "energy_meV_per_cell": [51.15, 31.95, 0.0, 6.02, 10.83, 6.57, 0.59, 32.25], "spacing_A": [3.757, 3.513, 3.186, 3.237, 3.28, 3.237, 3.177, 3.512], "potential's_step_mV": [32.1, 55.7, 98.5, 91.0, 81.6, 84.6, 90.8, 53.9]}, "r²SCAN+rVV10_structure_in_the_first_hollow": {"cell_A": [[3.1072, -1.7939, 0.0], [3.1072, 1.7939, 0.0], [0.0, 0.0, 25.0]], "fractional_positions": {"S": "0.0000 0.0000 0.2903; 0.0000 0.0000 0.4735", "Ga": "0.3333 0.3333 0.3332; 0.3333 0.3333 0.4307", "Cl": "0.3333 0.3333 0.6010; 0.0000 0.0000 0.7112", "Mg": "0.6667 0.6667 0.6560"}}, "run_times": ["r²SCAN+rVV10 relaxation in VASP, 10 runs (3 to 4 atoms): 56 to 464 s each on 8 vCPUs (AMD EPYC, Intel Xeon).", "r²SCAN+rVV10 relaxation in VASP, 10 runs (4 to 7 atoms): 309 to 1,410 s each on 16 vCPUs (AMD EPYC, Intel Xeon).", "r²SCAN+rVV10 single point and bands in VASP, 2 runs (7 atoms): 259 to 328 s each on 32 vCPUs (Intel Xeon).", "r²SCAN+rVV10 single points in VASP, 2 runs (7 atoms): 664 to 847 s each on 16 vCPUs (AMD EPYC).", "rev-vdW-DF2 relaxation in VASP, 13 runs (3 to 7 atoms): 44 to 415 s each on 8 vCPUs (AMD EPYC, Intel Xeon).", "rev-vdW-DF2 relaxation in VASP, 5 runs (7 atoms): 230 to 602 s each on 16 vCPUs (AMD EPYC, Intel Xeon).", "rev-vdW-DF2 single point and bands in VASP, 2 runs (7 atoms): 129 to 167 s each on 16 vCPUs (Intel Xeon).", "rev-vdW-DF2 single point and bands with spin–orbit coupling in VASP, 2 runs (7 atoms): 774 to 954 s each on 32 vCPUs (AMD EPYC).", "rev-vdW-DF2 single points in VASP, 2 runs (7 atoms): 402 to 434 s each on 8 vCPUs (AMD EPYC).", "optB86b-vdW relaxation in VASP, 13 runs (3 to 7 atoms): 46 to 641 s each on 8 vCPUs (AMD EPYC, Intel Xeon).", "optB86b-vdW relaxation in VASP, 5 runs (7 atoms): 246 to 350 s each on 16 vCPUs (AMD EPYC, Intel Xeon).", "optB86b-vdW single point and bands in VASP, 2 runs (7 atoms): 97 to 157 s each on 16 vCPUs (AMD EPYC).", "optB86b-vdW single points in VASP, 2 runs (7 atoms): 421 to 532 s each on 8 vCPUs (AMD EPYC).", "LDA relaxation in VASP, 13 runs (3 to 7 atoms): 20 to 186 s each on 8 vCPUs (AMD EPYC, Intel Xeon).", "LDA relaxation in VASP, 5 runs (7 atoms): 157 to 477 s each on 16 vCPUs (AMD EPYC, Intel Xeon).", "LDA single point and bands in VASP, 2 runs (7 atoms): 121 to 166 s each on 16 vCPUs (AMD EPYC).", "LDA single points in VASP, 2 runs (7 atoms): 244 to 450 s each on 8 vCPUs (AMD EPYC).", "HSE06-D3(BJ) single point in VASP, 4 runs (7 atoms): 1,567 to 2,358 s each on 32 vCPUs (AMD EPYC, Intel Xeon).", "r²SCAN+rVV10 single points with spin in VASP, 2 runs (7 atoms): 601 to 2,017 s each on 16 vCPUs (Intel Xeon).", "r²SCAN+rVV10 single points of the layers, together and alone, in VASP, 2 runs (7 atoms): 266 to 296 s each on 16 vCPUs (AMD EPYC).", "r²SCAN+rVV10 relaxation in VASP (7 atoms): 658 s on 32 vCPUs (AMD EPYC)."]}